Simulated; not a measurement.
{"formula": "NaTlCl2", "space_group": "R-3m", "property": "electric field gradients and quadrupole couplings", "method": {"name": "r²SCAN+rVV10", "program": "dft", "known_error": "In our tests on 74 crystals, 83 quadrupole couplings of various elements lay typically 10% from the measured ones, and within 25% four times in five, though small ones can be far off."}, "notes": ["The gradients are for atoms at rest. Vzz is the tensor's principal value of largest size. A coupling is the size of eQVzz/h, for the isotope's tabulated quadrupole moment Q (Stone, IAEA, INDC(NDS)-0833, 2021).", "Spin–orbit coupling is left out, which can move the gradients at and beside Tl. In our tests it moved some heavy elements' by next to nothing, and Bi's in Bi₂Se₃ by over half.", "We haven't compared a gradient at Tl with measurement, so the known error doesn't cover it.", "The remaining notes are on the crystal's structure and ground state.", "Without spin–orbit coupling, the gap in r²SCAN+rVV10 of a halide of Tl or Pb is typically about 10% too narrow.", "With spin–orbit coupling a gap in r²SCAN+rVV10 is usually too narrow, so it needn't be nearer the real one than the gap without."], "structure": {"cell": {"a": 4.098, "c": 21.768}, "sites": [["Na", "3a", 0, 0, 0], ["Tl", "3b", 0, 0, 0.5], ["Cl", "6c", 0, 0, 0.2633]], "relaxed_in": "r²SCAN+rVV10", "starting_structure": "a calculated one from the Alexandria database"}, "values": {"sites": {"Na": {"Vzz_1e21_V_per_m2": 0.197, "asymmetry": 0.0, "isotope": "23Na", "quadrupole_coupling_size_MHz": 0.497, "highest_NQR_line_MHz": 0.248}, "Tl": {"Vzz_1e21_V_per_m2": -6.64, "asymmetry": 0.0}, "Cl": {"Vzz_1e21_V_per_m2": 0.91, "asymmetry": 0.0, "Vzz_axis": "along c", "isotope": "35Cl", "quadrupole_coupling_size_MHz": 1.8, "highest_NQR_line_MHz": 0.898}}}, "ground_state": {"method": "r²SCAN+rVV10", "program": "dft", "energy_above_hull_meV_per_atom": 34, "magnetic_order": "none"}, "notes_on_the_results": {"notes": ["By Löwdin's projections, Cl's p orbital along the axis of Vzz holds 1.85 electrons, and the two across it 1.88 each on average. These counts move charge from anions to cations, so they compare only between sites with like neighbours, and to about 0.03 electron. In our tests an imbalance of under 0.2 electron followed the gradient poorly."]}, "run_times": {"this_property": ["r²SCAN+rVV10 single point with electric field gradients (4 atoms, 392 k-points): 8 s on 4 vCPUs (Intel Xeon).", "r²SCAN+rVV10 single point (4 atoms, 392 k-points): 12 s on 4 vCPUs (Intel Xeon).", "Together these used 80 vCPU-seconds."]}}